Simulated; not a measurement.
{"formula": "Fe11O12", "space_group": "P-1", "property": "a calculation that gave no result", "of": {"calculation": "a slab", "settings": {"faces": 3, "most_electrons": 3000, "hybrid_electrons": 1650, "states": true, "thickness": 12, "hybrid": true}, "face": "(1 0 0)"}, "method": {"name": "a slab, for the crystal as relaxed in r²SCAN+U (U = 2.5 eV on Fe)", "program": "dft"}, "notes": ["The remaining notes are on the crystal's structure and ground state.", "In our tests on oxides, the gap in r²SCAN with a U missed measured ones by 0.5 eV on average, and was about as often too wide as too narrow.", "r²SCAN+U can choose the wrong magnetic order, or give one to a crystal that really has none."], "caution": "Some of these results are doubtful; see the notes after them.", "structure": {"cell": {"a": 6.153, "b": 6.776, "c": 6.714, "alpha": 72.2, "beta": 63.88, "gamma": 76.33}, "sites": [["Fe", "1a", 0, 0, 0], ["Fe", "2i", 0.0908, 0.3165, 0.1711], ["Fe", "2i", 0.1719, 0.6724, 0.3316], ["Fe", "2i", 0.2678, 0.9974, 0.4784], ["Fe", "2i", 0.3375, 0.3247, 0.6823], ["Fe", "2i", 0.4074, 0.6807, 0.8423], ["O", "2i", 0.0568, 0.6566, 0.0777], ["O", "2i", 0.0848, 0.9947, 0.2646], ["O", "2i", 0.2276, 0.3453, 0.4137], ["O", "2i", 0.2946, 0.6639, 0.5949], ["O", "2i", 0.3824, 0.9866, 0.7466], ["O", "2i", 0.4549, 0.358, 0.9158]], "relaxed_in": "r²SCAN+U (U = 2.5 eV on Fe)", "starting_structure": "a calculated one from the Materials Project"}, "ground_state": {"method": "r²SCAN+U", "program": "dft", "energy_above_hull_meV_per_atom": 40, "magnetic_order": "antiferromagnetic"}, "notes_on_the_results": {"notes": ["Those differ slightly, which adds to the error of any difference between the runs, and can by itself fail a check.", "The slab of (1 0 0) gave no values. A run needed more time or memory than it was given.", "The remaining notes are on the crystal's structure and ground state.", "The lowest calculated mixture of competing phases rests on the fitted energy of Fe, with which that metal's compounds are usually off by 0.1 eV for each of its atoms, and seldom by over 0.3. Alloys and other metal-rich compounds of Fe are left out in r²SCAN+U, and one of them might lower the mixture."]}, "run_times": {"this_calculation": ["The learned potential PET-OMat, first guess at the structure, which DFT may not use (46 atoms): 12 s on 4 vCPUs (AMD EPYC).", "The learned potential PET-OMat, screening and relaxations of candidate slabs, 4 runs: from 1.7 min (at most 96 atoms, 1 face) to 13 min (at most 185 atoms, 12 faces) on 16 vCPUs (AMD EPYC), summing to 24 min.", "r²SCAN+U relaxation in a fixed cell, with its SCF unconverged, 3 runs (spin-polarised, cell with vacuum): from 33 min (92 atoms, 6 k-points) to 64 min (138 atoms, 3 k-points) on 16 vCPUs (AMD EPYC), summing to 2.2 h.", "r²SCAN+U relaxation in a fixed cell, unfinished, 2 runs (spin-polarised, cell with vacuum): 6.3 h (138 atoms, 3 k-points) and 7.5 h (92 atoms, 6 k-points) on 32 vCPUs (AMD EPYC).", "r²SCAN+U single point, 12 runs (spin-polarised): from 37 s (92 atoms, 2 k-points, cell with vacuum) to 29 min (138 atoms, 8 k-points, cell with vacuum) on 16 vCPUs, summing to 67 min.", "r²SCAN+U single point (138 atoms, 8 k-points, spin-polarised, cell with vacuum): 19 min on 32 vCPUs (AMD EPYC).", "r²SCAN+U relaxation in a fixed cell, 7 runs (spin-polarised): from 3.3 min (46 atoms, 32 k-points, 7 steps) to 23 min (92 atoms, 6 k-points, cell with vacuum, 9 steps) on 16 vCPUs (AMD EPYC), summing to 90 min.", "r²SCAN+U single point with band energies, 4 runs (spin-polarised): from 24 s (46 atoms, 18 k-points, bands at 1 k-point) to 14 min (138 atoms, 15 k-points, bands at 17 k-points, cell with vacuum) on 16 vCPUs (AMD EPYC), summing to 33 min.", "HSE06 single point with band energies, 2 runs (46 atoms, 18 k-points, bands at 3 k-points, spin-polarised): 2.5 min each on 32 vCPUs (AMD EPYC).", "PBEsol+U single point, 2 runs (46 atoms, 9 k-points, spin-polarised): 16 to 40 s each on 4 vCPUs (AMD EPYC).", "PBEsol+U search for the lowest filling of the orbitals (46 atoms, 9 k-points, spin-polarised, light settings): 2.7 min on 16 vCPUs (AMD EPYC).", "HSE06 single point, with its SCF unconverged, 6 runs (92 atoms, spin-polarised, cell with vacuum): from 23 min (2 k-points) to 57 min (6 k-points) on 32 vCPUs (AMD EPYC), summing to 3.6 h.", "r²SCAN+U relaxation in a fixed cell (92 atoms, 6 k-points, spin-polarised, cell with vacuum, 8 steps): 3.4 h on 32 vCPUs (Intel Xeon).", "Together these used 770 vCPU-hours."]}}